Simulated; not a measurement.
{"material": "amorphous C₄₇Si₄₆H₇ at 2.418 g/cm³", "nominal_atomic_percent": {"C": 47.0, "H": 7.0, "Si": 46.0}, "how_its_cells_were_made": "Learned potentials (NEPs) cooled 6 melts of about 105 atoms (starting temperature 3400 to 3900 K) at 7.7 to 140 K/ps, at the stated density. Of several coolings of each, the amorphous one of lowest energy was annealed by the learned potential PET-MAD. The amorphous ones were 6 from the NEP fitted to PBEsol. VASP, in r²SCAN+rVV10 without spin, then relaxed each glass's atoms at 0 K. Springs hindered gas molecules from forming while it was hot. The density is an input. So fast a quench leaves far more dangling bonds than a real film has, and the composition may really crystallise or unmix.", "cell": "Number 1 of 6. One cell's values scatter about the glass's.", "atoms_in_the_cell": {"C": 50, "H": 8, "Si": 49}, "structure": {"method": "A learned potential's quench, last relaxed in r²SCAN+rVV10 by our DFT code.", "cubic_cell_side_angstrom": 11.088, "positions_angstrom": {"C": [[2.84, 0.48, 11.03], [8.94, 9.74, 1.35], [6.87, 3.63, 9.02], [10.13, 4.31, 10.39], [1.6, 9.05, 4.92], [10.99, 7.35, 6.69], [4.9, 7.85, 2.2], [10.95, 6.3, 3.59], [3.13, 3.75, 5.12], [2.46, 5.1, 5.01], [8.2, 8.53, 7.95], [6.75, 1.75, 3.39], [7.66, 9.95, 5.38], [2.18, 0.65, 5.03], [10.0, 7.27, 0.6], [4.99, 9.43, 7.15], [3.96, 1.8, 2.81], [0.97, 9.61, 10.83], [4.7, 1.51, 6.26], [1.88, 5.35, 10.13], [1.75, 3.14, 1.26], [9.91, 9.11, 4.17], [2.43, 4.29, 2.11], [1.05, 6.68, 9.7], [5.07, 0.67, 9.15], [4.93, 5.71, 11.03], [10.72, 10.88, 6.56], [2.94, 9.84, 2.4], [2.06, 7.17, 1.33], [5.67, 10.75, 1.09], [7.03, 8.11, 11.03], [6.26, 1.34, 6.49], [5.96, 6.67, 8.24], [5.25, 7.02, 5.12], [5.52, 4.68, 2.95], [8.29, 6.71, 5.67], [2.31, 10.72, 7.97], [0.58, 0.16, 2.36], [5.1, 10.42, 4.26], [8.58, 4.04, 3.91], [9.45, 0.85, 4.07], [7.76, 7.1, 3.05], [2.9, 8.24, 4.75], [5.01, 2.69, 0.45], [8.84, 6.17, 8.92], [4.25, 3.83, 8.4], [6.18, 4.19, 5.9], [4.02, 8.58, 10.22], [0.46, 3.08, 3.94], [3.06, 6.71, 7.56]], "H": [[9.61, 9.23, 9.78], [10.26, 2.34, 1.7], [7.6, 10.85, 10.23], [8.59, 2.96, 6.95], [10.49, 0.41, 7.43], [0.44, 0.94, 9.63], [7.78, 1.67, 3.02], [1.12, 2.64, 6.62]], "Si": [[0.1, 7.93, 4.85], [4.47, 3.39, 6.41], [1.81, 10.53, 1.12], [5.26, 2.54, 9.62], [8.63, 4.4, 9.46], [2.03, 8.1, 10.72], [1.14, 4.89, 3.76], [5.57, 1.43, 1.92], [4.82, 9.79, 2.49], [3.34, 6.6, 5.58], [1.58, 11.05, 9.62], [1.74, 10.52, 3.69], [1.22, 7.08, 7.84], [2.88, 5.6, 0.71], [9.73, 2.69, 4.06], [6.78, 3.64, 4.04], [2.97, 5.09, 8.66], [4.02, 0.1, 7.59], [5.32, 4.39, 1.13], [5.57, 5.11, 9.14], [10.26, 6.22, 10.16], [0.52, 2.07, 2.31], [4.43, 10.62, 10.62], [9.0, 5.83, 4.04], [10.25, 9.09, 0.03], [3.83, 3.65, 3.31], [5.85, 6.66, 3.31], [0.25, 6.44, 1.67], [3.07, 8.02, 2.7], [0.61, 4.29, 0.19], [9.22, 7.15, 7.26], [5.24, 7.59, 0.32], [9.46, 10.56, 5.31], [6.53, 0.35, 8.06], [3.95, 0.82, 4.54], [4.65, 8.89, 5.31], [8.36, 7.82, 1.38], [6.65, 0.33, 4.8], [7.11, 3.06, 7.06], [1.44, 10.51, 6.35], [1.67, 2.43, 5.24], [7.33, 10.02, 0.37], [6.48, 6.15, 6.24], [4.47, 7.95, 8.34], [8.23, 8.31, 4.52], [9.94, 10.52, 2.81], [7.48, 7.46, 9.2], [7.07, 9.5, 7.06], [3.22, 2.0, 0.97]]}}, "density": {"method": "It's an input.", "g_per_cm3": 2.42}, "pressure": {"method": "The static pressure at that density, in r²SCAN+rVV10 by our DFT code.", "known_error": "It was within 1.5 GPa of VASP's in 19 films. It depends on the quench, and isn't a prediction of a deposited film's stress.", "caution": "Some of these results are doubtful; see the notes after them.", "gpa": -10.1, "notes_on_the_results": {"caution": ["At this density the quenched network is strongly stretched, so the values below aren't those of a film that is free of stress."]}}, "thermal_conductivity": {"method": "Calculated by the harmonic theory of Allen and Feldman, in r²SCAN+rVV10 without spin, by our plane-wave PAW DFT code. That relaxed the cell's atoms again at its volume, to 0.003 eV/Å, and found its force constants by perturbation theory, at 500 eV and the k-point (¼, ¼, ¼). They were interpolated to 4×4×4 wavevectors. The long-ranged forces of the Born charges are left out in this cell, where the filled and empty levels at that k-point, which may be a defect's, lie within 0.5 eV, and the levels there are smeared by 0.05 eV. A mode's diffusivity sums its couplings to the others by the heat flux, and we gave that sum's delta function a Gaussian's standard deviation of 1.6 meV, which is four spacings of the lower half of the modes. The modes have Bose–Einstein statistics, and the structure is frozen at every temperature. Anharmonicity, the long free paths of sound waves, any electrons' heat and a film's interfaces are left out.", "known_error": "It failed its check, and can read far too low. For 17 films of silicon nitride, silicon and carbon at room temperature, it gave a median 0.7 of the measured value, and 0.4 to 1.0 for eight in ten. It told them apart no better than one constant does. Hydrogenated silicon came out at a third of the measured value, and a bulk diamond-like carbon at under a tenth. Three carbon films read 0.8 to 1.5 at room temperature, and 0.4 to 0.9 at 100 K.", "cautions": ["Some of these results are doubtful; see the notes after them."], "at_300_k_w_per_m_k": 1.13, "along_x_y_and_z_at_300_k_w_per_m_k": [1.13, 1.14, 1.1], "by_temperature_w_per_m_k": {"100 K": 0.461, "150 K": 0.728, "200 K": 0.913, "250 K": 1.04, "300 K": 1.13, "400 K": 1.23, "500 K": 1.29, "600 K": 1.33}, "notes_on_the_results": {"cautions": ["In this cell, halving or doubling the Gaussian changes the value at 100 K by 20%."]}}, "run_times": ["r²SCAN+rVV10 relaxation, perturbation theory and Allen–Feldman sums in our DFT code (107 atoms): 565 s on 16 vCPUs (AMD EPYC)."]}